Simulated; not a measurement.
{"formula": "CdZnSi2As4", "space_group": "I-4", "property": "Raman spectrum", "method": {"name": "harmonic modes at Γ, from force constants, Born charges and Raman tensors by perturbation theory in r²SCAN, with Placzek's formula for a powder's areas at 532 nm and 300 K, off resonance", "program": "The DFT code, with our own scripts for the modes, their symmetries and their areas", "known_error": "In our tests on 40 insulators, half of 110 measured Raman lines were met within 1.4%, and nine in ten within 7%; the line of largest area was the one that is measured strongest in 8 of 10 crystals (whose spectra we took from memory), and no efficiency was set against a measured one."}, "notes": ["Strongest means of largest area. Widths aren't calculated, and a narrow line may stand taller.", "Stability away from Γ wasn't calculated.", "The remaining notes are on the crystal's structure and ground state.", "The gap in r²SCAN is typically 20 to 30% too narrow, by our tests."], "caution": "Some of these results are doubtful; see the notes after them.", "values": {"lines_allowed_by_symmetry": 15, "strongest_line_cm-1": 127, "strongest_line_percent_of_area": 26, "strongest_line_efficiency_1e-9_per_cm_per_sr": 1300, "total_efficiency_1e-9_per_cm_per_sr": 5100, "lines": [{"frequency_cm-1": 63, "symmetry": "E", "area_percent_of_strongest": 18, "kinetic_energy_and_motion": "As 39%, Cd 36%, Zn 22%"}, {"frequency_cm-1": 86, "symmetry": "B", "area_percent_of_strongest": 47, "kinetic_energy_and_motion": "Cd 58%, As 29%"}, {"frequency_cm-1": 107, "symmetry": "B", "area_percent_of_strongest": 27, "kinetic_energy_and_motion": "Zn 52%, As 35%"}, {"frequency_cm-1": 127, "symmetry": "E", "area_percent_of_strongest": 100, "kinetic_energy_and_motion": "As 58%, Zn 17%, Si 16%"}, {"frequency_cm-1": 189, "symmetry": "E", "area_percent_of_strongest": 2, "kinetic_energy_and_motion": "As 50%, Cd 25%, Zn 18%"}, {"frequency_cm-1": 191, "symmetry": "A", "area_percent_of_strongest": 84, "kinetic_energy_and_motion": "As 100%"}, {"frequency_cm-1": 198, "symmetry": "A", "area_percent_of_strongest": 23, "kinetic_energy_and_motion": "As 100%"}, {"frequency_cm-1": 212, "symmetry": "E", "area_percent_of_strongest": 2, "kinetic_energy_and_motion": "As 60%, Zn 30%; stretches Zn–As"}, {"frequency_cm-1": 218, "symmetry": "B", "area_percent_of_strongest": 17, "kinetic_energy_and_motion": "As 76%, Cd 18%"}, {"frequency_cm-1": 222, "symmetry": "A", "area_percent_of_strongest": 2, "kinetic_energy_and_motion": "As 100%"}, {"frequency_cm-1": 226, "symmetry": "B", "area_percent_of_strongest": 9, "kinetic_energy_and_motion": "As 69%, Zn 26%; stretches Zn–As"}, {"frequency_cm-1": 364, "symmetry": "B", "area_percent_of_strongest": 22, "kinetic_energy_and_motion": "Si 76%, As 23%; stretches Si–As"}, {"frequency_cm-1": 368, "symmetry": "E", "area_percent_of_strongest": 7, "kinetic_energy_and_motion": "Si 83%, As 17%; stretches Si–As"}, {"frequency_cm-1": 389, "symmetry": "E", "area_percent_of_strongest": 11, "kinetic_energy_and_motion": "Si 80%, As 20%; stretches Si–As"}, {"frequency_cm-1": 394, "symmetry": "B", "area_percent_of_strongest": 10, "kinetic_energy_and_motion": "Si 88%; stretches Si–As"}], "optical_modes_by_where_symmetry_allows_them": {"Raman": "3A", "Raman and infrared": "6B + 6E"}, "mean_electronic_permittivity": 11.29}, "structure": {"cell": {"a": 5.754, "c": 10.965}, "sites": [["Cd", "2a", 0, 0, 0], ["Zn", "2c", 0, 0.5, 0.25], ["Si", "2b", 0, 0, 0.5], ["Si", "2d", 0, 0.5, 0.75], ["As", "8g", 0.2232, 0.2391, 0.63]], "relaxed_in": "r²SCAN", "starting_structure": "a calculated one from the Open Quantum Materials Database"}, "ground_state": {"method": "r²SCAN", "program": "dft", "energy_above_hull_meV_per_atom": 12, "magnetic_order": "none"}, "notes_on_the_results": {"notes": ["The line at 191 cm⁻¹ is 84% as strong as the strongest, so a small error could make them change places.", "With a least direct gap of only 1.30 eV in r²SCAN, the Raman strengths are rough, and in our test a gap of 1.2 eV gave ZnO the wrong strongest line. They grow fast as a gap narrows, so any error in the gap shows in them, and a laser of 2.33 eV that is near the real gap, or above it, gives other strengths, by resonance.", "Polar modes are given at their transverse frequencies, with only the Raman area that is scattered within about 15 cm⁻¹ of those. Their longitudinal and oblique waves scatter at other frequencies, up to 402 cm⁻¹, and are left out of the lines, the total and the shares."]}, "run_times": {"this_property": ["r²SCAN DFPT Γ-point phonons, permittivity and Born charges with their ground state (8 atoms, 128 k-points, 9×9×9 k-mesh for the density and further k-points of its own for the field's response): 2.8 min on 16 vCPUs (Intel Xeon).", "r²SCAN DFPT Raman tensors and χ⁽²⁾ with their ground state (8 atoms, 4×4×4 k-mesh, 12×12×12 k-mesh for the density and further k-points of its own for the field's response): 9.8 min on 16 vCPUs (AMD EPYC).", "Together these used 3.4 vCPU-hours."]}}